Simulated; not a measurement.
{"material": "amorphous SiO₂/largely crystalline HfO₂ with an oxide layer of 75% U and 25% Al", "family": "dipole layers between amorphous silica and largely crystalline hafnia", "design": {"dopant": "U", "codopant": "Al", "share": 25}, "added_cations_1e14_per_cm2": {"Al": 1.81, "U": 5.44}, "method": "Learned potentials made this structure. NEP89 quenched the two films, and PET-MAD relaxed them, and then, with every mass set to 25 u, melted the middle of the stack at 5000 K, held it at 3200 K for 4.5 ps, cooled it to 1400 K in 9 ps and then to 100 K, and relaxed it. r²SCAN at 500 eV (PAW, Γ point, dipole correction) then relaxed it for up to 12 steps, towards 0.12 eV/Å. Atoms tagged 0 stayed where the potentials put them, and those tagged 2 moved as one body. The undoped stacks' and crystalline oxides' values were calculated beforehand in the DFT code, with the same PAW files. A threshold shift is the vacuum step of a blank, which is the same stack with a layer of HfO₂, less this stack's.", "check_against_measurements": "This method missed its check: for six elements, differences between mean shifts were 0.32 V off, where 0.25 was allowed and predicting no change gives 0.44. That supports a large change's direction, and not its size. The other quantities are unchecked. Measured with Al alone, in other stacks: +40 mV for each 10¹⁴/cm² (Suarez-Segovia et al., IEEE Electron Device Letters), and +0.12 V for 0.56 nm of its oxide (Zheng et al., IEEE Transactions on Electron Devices, 2022). No measured shift was compared for U.", "limits": "There is no silicon channel, gate metal or fixed charge, and the layer was put at the interface by hand. The potentials have no explicit long-range electrostatics. PET-MAD's energies favour large dipoles more than r²SCAN's do, so it probably exaggerates differences between layers. The slab's free faces can set its gap. The melt's height is fixed by an assumed volume for each oxide, which the added thickness mostly repeats.", "note": "This is one small glass. Its step scatters from glass to glass by 0.6 to 1.2 V, depending on the layer, so only the mean of many is a prediction. A state's shares are as the DFT code divides it among the atoms, and another division would give other shares.", "zero_of_the_shifts": "The blank only adds HfO₂ to HfO₂, which should shift nothing, yet its vacuum step lies 0.26 ± 0.05 V from that of the stack with no layer, for an unknown cause. So the zero of these shifts is unsure by about that much, and those from the blank were mostly more negative than the measured ones. This layer's mean shift is negative from the blank and positive from the stack with no layer, so the calculation doesn't show which way it moves a threshold.", "threshold_shift_of_all_cells_V": {"mean": -0.113, "standard_error": 0.063, "cells": 118, "mean_from_the_stack_with_no_layer": 0.161}, "r2SCAN": {"vacuum_step_hafnia_less_silica_eV": -2.072, "slab_gap_eV": 1.311, "highest_filled_state_shares": {"O": 0.78, "Si": 0.0, "Hf": 0.01, "U": 0.2, "Al": 0.01}, "lowest_empty_state_shares": {"O": 0.11, "Si": 0.0, "Hf": 0.01, "U": 0.88, "Al": 0.0}, "threshold_shift_V": 0.231, "largest_force_left_eV_per_angstrom": 0.473, "dopants": {"Al": {"effective_coordination_number": 4.43, "oxygen_bond_angstrom": 1.796, "share_of_its_oxygens_on_Si": 0.33, "share_of_its_oxygens_on_Hf": 0.56}, "U": {"effective_coordination_number": 3.77, "oxygen_bond_angstrom": 1.964, "share_of_its_oxygens_on_Si": 0.12, "share_of_its_oxygens_on_Hf": 0.58}}, "Si_O_Si_bridges": 42, "oxygens_on_one_Si": 12, "O_O_bonds": 0}, "structure_from_the_learned_potentials": {"cell_angstrom": [10.5, 10.5, 30.0], "elements": "O Si O Si O O Si Si O Si O Si O O O O Si O O O O Si Si O O O Si O O O O O Si O O O O Si O O O O Si O O Si Si Si O O O Si O O Si O O O O O O Si Si O O O O O Si Si Si Si O Hf O O Hf O O O Hf Hf O O O Hf O Hf O Hf O O Hf O O O O Hf O O O O O Hf Hf O O Hf Hf O O Hf Hf O Hf O O Hf O O O O O O O O Hf O Hf O Hf O O O O O O Hf O O O Hf Hf Hf O O O O U U O U U O O U O U O O O Al O O O O Al O O O O O O", "tags": "00111000011111000101011110011001010101110110101111110011011000000000001111222222211212111121222212111111212122222222212111122221112212121111211111111111111111111111111111111", "positions_angstrom": [[10.264, 2.8, 5.355], [2.263, 7.018, 6.899], [2.084, 5.234, 12.529], [9.181, 9.966, 10.679], [3.559, 6.867, 11.088], [3.798, 2.827, 8.144], [10.419, 5.594, 7.395], [8.931, 3.667, 5.864], [3.517, 6.931, 5.896], [3.149, 6.534, 12.651], [6.535, 1.941, 9.774], [3.165, 2.6, 9.673], [7.834, 3.99, 11.395], [5.566, 0.035, 10.772], [2.628, 7.058, 8.48], [5.298, 7.05, 7.72], [6.586, 6.3, 8.312], [2.683, 0.265, 12.7], [7.691, 7.498, 8.377], [8.779, 6.139, 10.348], [1.378, 5.684, 6.716], [6.301, 6.57, 17.179], [6.613, 1.985, 14.152], [9.284, 2.498, 9.872], [0.136, 0.224, 10.688], [4.754, 1.205, 6.203], [3.985, 2.627, 6.54], [8.093, 10.354, 9.514], [2.43, 0.984, 15.443], [5.816, 10.239, 8.173], [1.142, 0.468, 5.985], [1.274, 7.79, 18.14], [9.658, 3.0, 8.425], [4.285, 2.564, 10.854], [2.437, 2.69, 5.991], [4.346, 5.934, 13.546], [10.167, 6.987, 8.171], [7.445, 5.509, 10.996], [2.208, 3.853, 10.115], [4.486, 9.103, 15.378], [7.506, 3.908, 5.077], [2.16, 8.947, 10.401], [6.559, 0.318, 9.472], [3.308, 9.922, 7.295], [7.266, 5.44, 17.777], [5.055, 7.336, 6.133], [1.484, 10.345, 9.879], [9.056, 7.317, 9.285], [6.342, 5.675, 9.799], [8.533, 10.063, 12.121], [9.601, 8.495, 10.181], [1.365, 4.873, 11.074], [1.452, 8.335, 6.391], [1.031, 9.946, 8.392], [2.391, 7.379, 10.052], [2.437, 1.153, 9.779], [5.306, 8.948, 5.909], [1.169, 6.34, 10.41], [6.976, 6.17, 12.382], [5.923, 6.235, 5.267], [10.247, 4.506, 8.577], [1.723, 9.815, 6.97], [6.281, 4.722, 5.838], [6.855, 5.044, 7.328], [4.933, 3.802, 5.91], [8.547, 2.899, 7.246], [9.44, 5.187, 6.173], [0.447, 2.175, 7.84], [0.943, 2.064, 6.27], [4.836, 10.209, 6.868], [5.596, 1.66, 11.122], [9.243, 3.178, 11.351], [9.531, 10.171, 19.291], [9.375, 6.278, 20.754], [0.636, 6.352, 24.859], [0.63, 8.794, 24.921], [9.385, 2.406, 24.498], [2.381, 6.401, 22.901], [4.131, 6.351, 24.858], [2.382, 1.154, 22.917], [2.381, 7.647, 24.49], [2.243, 6.344, 20.822], [9.456, 2.351, 18.915], [9.382, 9.126, 23.108], [4.114, 10.484, 21.271], [5.884, 2.406, 24.498], [4.271, 2.522, 20.786], [5.998, 1.453, 20.696], [8.113, 3.043, 16.902], [2.396, 1.454, 17.318], [5.879, 6.405, 22.9], [0.466, 7.578, 20.872], [0.634, 4.988, 23.382], [2.382, 3.872, 23.101], [7.633, 8.794, 24.923], [0.633, 3.55, 24.917], [7.691, 10.433, 21.148], [9.382, 7.65, 24.491], [1.78, 8.817, 15.789], [5.985, 2.575, 18.79], [8.601, 7.667, 19.636], [6.19, 1.857, 12.589], [4.279, 0.68, 17.413], [7.668, 9.287, 19.17], [4.132, 10.24, 23.399], [0.71, 10.44, 21.28], [9.385, 6.402, 22.904], [0.669, 3.743, 19.262], [7.634, 10.242, 23.401], [5.884, 3.876, 23.104], [7.634, 1.108, 24.876], [2.383, 2.403, 24.499], [0.632, 10.24, 23.399], [9.386, 3.872, 23.099], [7.636, 4.988, 23.38], [0.636, 1.106, 24.875], [4.13, 8.792, 24.919], [9.405, 1.218, 20.723], [4.134, 1.106, 24.874], [5.542, 1.181, 15.08], [4.107, 5.543, 21.264], [3.732, 3.283, 17.212], [2.683, 3.43, 14.568], [5.884, 9.13, 23.111], [7.636, 3.551, 24.913], [5.883, 1.158, 22.917], [5.882, 7.648, 24.49], [3.906, 8.662, 17.897], [4.443, 9.07, 19.838], [7.532, 0.066, 17.294], [4.132, 4.988, 23.382], [2.381, 9.126, 23.108], [5.791, 7.772, 20.353], [9.383, 1.152, 22.918], [7.995, 1.16, 14.54], [7.631, 6.353, 24.854], [2.238, 0.085, 19.133], [2.43, 1.326, 20.788], [0.393, 0.54, 17.071], [0.621, 2.425, 20.841], [4.132, 3.549, 24.915], [7.713, 3.807, 18.865], [6.166, 5.464, 14.01], [0.82, 9.094, 19.602], [9.471, 4.89, 19.268], [0.862, 3.179, 17.241], [0.655, 5.068, 21.217], [7.718, 2.536, 20.721], [9.464, 1.721, 16.706], [5.687, 10.125, 16.462], [6.59, 8.141, 17.661], [4.301, 3.927, 18.893], [2.146, 9.851, 14.16], [2.451, 2.595, 19.176], [2.765, 8.186, 20.353], [1.097, 4.148, 14.808], [6.455, 6.614, 15.562], [2.884, 7.341, 16.905], [5.909, 10.404, 19.343], [2.165, 5.912, 15.946], [9.388, 2.133, 12.495], [9.225, 0.626, 13.323], [10.33, 2.437, 15.014], [10.146, 5.154, 14.914], [10.489, 4.21, 11.549], [2.452, 7.798, 13.344], [5.874, 6.139, 21.047], [5.862, 4.829, 19.733], [0.108, 10.314, 14.039], [7.575, 5.506, 21.32], [2.333, 5.18, 19.122], [4.721, 6.11, 17.513], [6.571, 3.585, 14.426]]}, "structure_after_r2SCAN": {"cell_angstrom": [10.5, 10.5, 30.0], "elements": "O Si O Si O O Si Si O Si O Si O O O O Si O O O O Si Si O O O Si O O O O O Si O O O O Si O O O O Si O O Si Si Si O O O Si O O Si O O O O O O Si Si O O O O O Si Si Si Si O Hf O O Hf O O O Hf Hf O O O Hf O Hf O Hf O O Hf O O O O Hf O O O O O Hf Hf O O Hf Hf O O Hf Hf O Hf O O Hf O O O O O O O O Hf O Hf O Hf O O O O O O Hf O O O Hf Hf Hf O O O O U U O U U O O U O U O O O Al O O O O Al O O O O O O", "tags": "00111000011111000101011110011001010101110110101111110011011000000000001111222222211212111121222212111111212122222222212111122221112212121111211111111111111111111111111111111", "positions_angstrom": [[10.264, 2.8, 5.355], [2.263, 7.018, 6.899], [2.058, 5.211, 12.457], [9.158, 10.014, 10.634], [3.566, 6.825, 11.034], [3.798, 2.827, 8.144], [10.419, 5.594, 7.395], [8.931, 3.667, 5.864], [3.517, 6.931, 5.896], [3.184, 6.458, 12.591], [6.525, 1.931, 9.843], [3.147, 2.593, 9.648], [7.805, 4.022, 11.405], [5.525, 0.004, 10.756], [2.628, 7.058, 8.48], [5.298, 7.05, 7.72], [6.586, 6.3, 8.312], [2.624, 0.166, 12.782], [7.691, 7.498, 8.377], [8.787, 6.127, 10.33], [1.378, 5.684, 6.716], [5.76, 6.621, 17.176], [6.449, 2.026, 14.181], [9.295, 2.512, 9.899], [0.132, 0.232, 10.671], [4.754, 1.205, 6.203], [3.985, 2.627, 6.54], [8.089, 10.38, 9.451], [2.224, 0.754, 15.607], [5.816, 10.239, 8.173], [1.142, 0.468, 5.985], [0.485, 7.801, 18.087], [9.658, 3.0, 8.425], [4.241, 2.56, 10.848], [2.437, 2.69, 5.991], [4.378, 5.754, 13.398], [10.167, 6.987, 8.171], [7.437, 5.556, 10.996], [2.163, 3.84, 10.052], [4.298, 9.35, 15.24], [7.506, 3.908, 5.077], [2.158, 8.946, 10.406], [6.542, 0.317, 9.48], [3.308, 9.922, 7.295], [6.728, 5.546, 17.882], [5.055, 7.336, 6.133], [1.484, 10.341, 9.874], [9.053, 7.326, 9.282], [6.332, 5.694, 9.806], [8.458, 10.261, 12.034], [9.54, 8.504, 10.223], [1.361, 4.886, 10.992], [1.452, 8.335, 6.391], [1.031, 9.946, 8.392], [2.396, 7.385, 10.038], [2.436, 1.142, 9.77], [5.306, 8.948, 5.909], [1.148, 6.363, 10.38], [6.995, 6.254, 12.368], [5.923, 6.235, 5.267], [10.247, 4.506, 8.577], [1.723, 9.815, 6.97], [6.281, 4.722, 5.838], [6.855, 5.044, 7.328], [4.933, 3.802, 5.91], [8.547, 2.899, 7.246], [9.44, 5.187, 6.173], [0.447, 2.175, 7.84], [0.943, 2.064, 6.27], [4.836, 10.209, 6.868], [5.521, 1.619, 11.134], [9.208, 3.226, 11.348], [8.992, 10.287, 19.259], [8.819, 6.316, 20.759], [0.065, 6.31, 24.856], [0.06, 8.752, 24.917], [8.815, 2.364, 24.495], [1.811, 6.36, 22.897], [3.561, 6.309, 24.854], [1.812, 1.112, 22.913], [1.811, 7.606, 24.486], [1.68, 6.352, 20.83], [8.829, 2.438, 19.03], [8.811, 9.084, 23.104], [3.519, 10.407, 21.212], [5.314, 2.364, 24.495], [3.731, 2.481, 20.839], [5.439, 1.41, 20.708], [7.498, 3.086, 17.026], [1.747, 1.454, 17.334], [5.309, 6.364, 22.896], [-0.068, 7.572, 20.945], [0.064, 4.947, 23.379], [1.812, 3.83, 23.098], [7.063, 8.752, 24.919], [0.062, 3.509, 24.914], [7.128, 10.41, 21.132], [8.812, 7.608, 24.488], [1.477, 8.49, 15.645], [5.425, 2.576, 18.832], [8.146, 7.774, 19.665], [6.008, 1.791, 12.645], [3.71, 0.754, 17.718], [7.157, 9.348, 19.114], [3.562, 10.199, 23.395], [0.136, 10.399, 21.294], [8.815, 6.36, 22.9], [0.072, 3.725, 19.349], [7.063, 10.2, 23.398], [5.314, 3.835, 23.1], [7.064, 1.067, 24.872], [1.813, 2.362, 24.495], [0.062, 10.199, 23.396], [8.816, 3.83, 23.096], [7.066, 4.946, 23.377], [0.066, 1.065, 24.872], [3.56, 8.75, 24.916], [8.815, 1.244, 20.758], [3.564, 1.064, 24.871], [5.401, 1.392, 15.262], [3.523, 5.461, 21.256], [3.154, 3.251, 17.257], [1.701, 3.181, 14.341], [5.313, 9.088, 23.108], [7.066, 3.509, 24.91], [5.313, 1.116, 22.913], [5.312, 7.606, 24.486], [3.223, 8.575, 17.759], [3.846, 9.037, 19.69], [7.059, 0.124, 17.332], [3.562, 4.946, 23.378], [1.811, 9.085, 23.104], [5.086, 7.72, 20.346], [8.813, 1.111, 22.914], [7.83, 1.172, 14.512], [7.06, 6.312, 24.85], [1.527, 0.112, 19.1], [1.86, 1.274, 20.802], [-0.221, 0.546, 16.866], [0.056, 2.391, 20.899], [3.562, 3.507, 24.911], [7.127, 3.906, 18.964], [6.184, 5.522, 13.994], [0.155, 9.084, 19.623], [8.932, 4.952, 19.277], [0.287, 2.981, 17.475], [0.107, 5.059, 21.217], [7.111, 2.534, 20.823], [8.87, 1.8, 16.787], [5.083, 10.337, 16.612], [5.971, 8.198, 17.702], [3.722, 3.873, 18.943], [1.966, 9.712, 14.149], [1.921, 2.655, 19.293], [2.154, 8.153, 20.19], [0.355, 4.287, 14.217], [6.11, 6.631, 15.594], [2.106, 7.068, 17.074], [5.378, 10.362, 19.314], [1.366, 5.704, 16.003], [9.445, 2.323, 12.634], [9.115, 0.723, 13.309], [9.612, 2.936, 15.267], [9.511, 5.442, 14.095], [10.478, 4.253, 11.548], [2.523, 7.713, 13.316], [5.271, 6.124, 21.049], [5.276, 4.844, 19.718], [0.014, 10.41, 13.95], [7.002, 5.505, 21.273], [1.755, 5.285, 19.051], [4.174, 6.104, 17.411], [6.545, 3.633, 14.361]]}, "run_times": ["melt and quench of 2 cells with the learned potential PET-MAD, 64 runs (173 atoms): 2,999 to 6,741 s each on 4 vCPUs (AMD EPYC, Intel Xeon).", "r²SCAN relaxation, 126 runs (173 atoms): 633 to 6,068 s each on 16 vCPUs (AMD EPYC, Intel Xeon).", "HSE06 single point, 4 runs (173 atoms): 687 to 966 s each on 16 vCPUs (AMD EPYC, Intel Xeon)."]}